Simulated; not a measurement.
{"material": "amorphous Sc₀.₈Er₀.₂O₁.₅ on Si", "family": "amorphous insulators on silicon, germanium and other cubic channels", "design": {"channel": "Si", "host": "Sc", "guest": "Er", "share": 0.2, "nitrogen": 0}, "what": "one periodic stack of amorphous Sc₀.₈Er₀.₂O₁.₅ and Si(001), with two interfaces", "formula": "Er9Sc37O85Si88", "method": "A stack is periodic, with two abrupt interfaces on Si(001), and has no native oxide, interlayer, hydrogen or fixed charge. The insulator has just enough extra anions to take the electrons of the faces' cut bonds. The insulator was melted and quenched between the faces by the learned potential PET-MAD, with every mass set to 25 u, under restraints that keep the channel whole, its back bonds free of anions, the anions apart and the film unpolarised. Then r²SCAN relaxed it for up to about eight steps at one k-point, with the channel's inner planes held, and lined up the two sides by the potentials at their atoms. The insulator's edges are medians over 6 cells of the glass alone, which PET-MAD quenched and r²SCAN relaxed. They are from PBE0 with 1/ε∞ of exact exchange, in one snapshot of PET-MAD's zero-point and 300 K vibrations. The channel's edges are HSE06's at r²SCAN's lattice, with the valence edge raised as spin–orbit coupling raises r²SCAN's. The code is our DFT code, but for the channel's lattice and spin–orbit shift and the glass's ε∞, which are VASP's.", "check_against_measurements": {"summary": "This method failed its check, against internal photoemission from one group on 12 channels and photoemission from seven groups on silicon. Between channels, a change in the insulator's conduction edge over the channel's valence edge was 0.68 eV off (root mean square), where 0.5 was allowed and predicting no change gives 0.70. A change of insulator was 0.69 eV off for electrons, against 0.64, and 0.87 for holes, against 0.92. Without silica, both were about twice as far off as predicting no change. Against internal photoemission, the conduction edges of insulators other than silica lay 0.5 eV too low on silicon, on average, and 0.5 eV too high on germanium. Barriers for holes were 0.7 eV too high on average, and Al₂O₃'s and HfO₂'s on silicon 0.9 to 2.3 eV too high. Nine of the alloy channels weren't compared, SiGe among them. The channel's gap, which the barrier for electrons subtracts, is unchecked, as are the density, the permittivity and the bonds.", "properties": {}}, "known_limit": "Where our DFT code holds a lanthanide's 4f shell in the core, it uses pslibrary's PAW files with an added f projector. That projector was set by agreement with VASP, so a repeat in VASP isn't wholly independent.", "caveats": ["The potential feels no long-range field, and it sets where the ions near the interface end up, and so the interface's dipole. Melting eight pairs again in r²SCAN moved their mean barriers by up to 0.7 eV, and the standard errors leave that out.", "A stack has a gap if r²SCAN gives it over 0.3 eV at its one k-point. The others are averaged in, and the mean is unsound if they are the majority.", "The learned potential treated Er as Y. DFT has Er with its 4f shell in the core, so the edges leave out any 4f levels.", "By our own rule, a cell is partly crystallised if its cations' strongest Bragg peak is over half a perfect crystal's. Glassy ones have 0.15 to 0.4 of it, and some lie between.", "The hybrid's gaps of these glasses can miss those of real films by about 2 eV either way. Silica's is 9.9 eV against a measured 8.9 (Afanas'ev and Stesmans, 2000)."], "against_photoemission": "This very pair wasn't compared. In the check's Sc₂O₃ on Si, the insulator's conduction edge over the channel's valence edge is 0.33 eV below one group's measured value, and the barrier for holes is 0.51 eV above what follows from that group's gap of the insulator. This design may miss by another amount.", "this_stack": {"electron_barrier_ev": 1.729, "hole_barrier_ev": 3.112, "r2scan_gap_at_one_k_point_ev": 1.13}, "mean_of_all_stacks": {"electron_barrier_ev": 1.636, "hole_barrier_ev": 3.205, "percent_with_a_gap": 100.0}, "partly_crystallised": false, "strongest_bragg_peak_of_the_cations": 0.278, "mean_atom_of_the_channel_faces": {"bonds_to_insulator_anions": 2.0, "bonds_to_insulator_cations": 0.0, "bonds_along_the_face": 0.0, "share_with_under_four_bonds": 0.0}, "largest_force_left_ev_angstrom": 0.075, "quench_ps": 13.8, "structure_from_learned_potential": {"lattice_angstrom": [[10.88, 0.0, 0.0], [0.0, 10.88, 0.0], [0.0, 0.0, 30.259]], "sites_fractional": [["Si", 0.0135, 0.0236, 0.453], ["Si", 0.2283, 0.226, 0.4497], ["Si", 0.9663, 0.4669, 0.4523], ["Si", 0.2646, 0.7772, 0.4463], ["Si", 0.4693, 0.9819, 0.4527], ["Si", 0.7547, 0.269, 0.4461], ["Si", 0.5219, 0.5162, 0.4516], ["Si", 0.7167, 0.7377, 0.4562], ["Si", 0.1197, 0.3727, 0.4069], ["Si", 0.3724, 0.1248, 0.4049], ["Si", 0.1185, 0.8824, 0.4046], ["Si", 0.375, 0.6251, 0.4071], ["Si", 0.623, 0.383, 0.4016], ["Si", 0.8709, 0.1243, 0.4058], ["Si", 0.6176, 0.8764, 0.4078], ["Si", 0.87, 0.6293, 0.4111], ["Si", 0.9974, 0.2486, 0.36], ["Si", 0.2486, 0.0008, 0.3591], ["Si", 0.997, 0.7484, 0.3621], ["Si", 0.2479, 0.4998, 0.3619], ["Si", 0.4989, 0.2499, 0.36], ["Si", 0.7466, 0.9979, 0.3614], ["Si", 0.4988, 0.7489, 0.3604], ["Si", 0.7541, 0.5059, 0.3598], ["Si", 0.125, 0.125, 0.3146], ["Si", 0.375, 0.375, 0.3146], ["Si", 0.125, 0.625, 0.3146], ["Si", 0.375, 0.875, 0.3146], ["Si", 0.625, 0.125, 0.3146], ["Si", 0.875, 0.375, 0.3146], ["Si", 0.625, 0.625, 0.3146], ["Si", 0.875, 0.875, 0.3146], ["Si", 0.0, 0.0, 0.2697], ["Si", 0.25, 0.25, 0.2697], ["Si", 0.0, 0.5, 0.2697], ["Si", 0.25, 0.75, 0.2697], ["Si", 0.5, 0.0, 0.2697], ["Si", 0.75, 0.25, 0.2697], ["Si", 0.5, 0.5, 0.2697], ["Si", 0.75, 0.75, 0.2697], ["Si", 0.125, 0.375, 0.2247], ["Si", 0.375, 0.125, 0.2247], ["Si", 0.125, 0.875, 0.2247], ["Si", 0.375, 0.625, 0.2247], ["Si", 0.625, 0.375, 0.2247], ["Si", 0.875, 0.125, 0.2247], ["Si", 0.625, 0.875, 0.2247], ["Si", 0.875, 0.625, 0.2247], ["Si", 0.0, 0.25, 0.1798], ["Si", 0.25, 0.0, 0.1798], ["Si", 0.0, 0.75, 0.1798], ["Si", 0.25, 0.5, 0.1798], ["Si", 0.5, 0.25, 0.1798], ["Si", 0.75, 0.0, 0.1798], ["Si", 0.5, 0.75, 0.1798], ["Si", 0.75, 0.5, 0.1798], ["Si", 0.125, 0.125, 0.1348], ["Si", 0.375, 0.375, 0.1348], ["Si", 0.125, 0.625, 0.1348], ["Si", 0.375, 0.875, 0.1348], ["Si", 0.625, 0.125, 0.1348], ["Si", 0.875, 0.375, 0.1348], ["Si", 0.625, 0.625, 0.1348], ["Si", 0.875, 0.875, 0.1348], ["Si", 0.0049, 0.9971, 0.0902], ["Si", 0.2568, 0.2446, 0.0886], ["Si", 0.0042, 0.4958, 0.0919], ["Si", 0.2571, 0.7452, 0.0884], ["Si", 0.5063, 0.9931, 0.0895], ["Si", 0.7467, 0.2572, 0.0905], ["Si", 0.503, 0.4982, 0.0857], ["Si", 0.7518, 0.7484, 0.0883], ["Si", 0.1284, 0.3729, 0.0465], ["Si", 0.3876, 0.1181, 0.0434], ["Si", 0.1381, 0.8787, 0.0446], ["Si", 0.3778, 0.6203, 0.0384], ["Si", 0.6374, 0.3811, 0.0384], ["Si", 0.8783, 0.131, 0.0509], ["Si", 0.6318, 0.874, 0.0408], ["Si", 0.8848, 0.6207, 0.0469], ["Si", 0.9932, 0.2551, 0.0033], ["Si", 0.2857, 0.9719, 0.9957], ["Si", 0.0233, 0.7363, 0.0052], ["Si", 0.2152, 0.5169, 0.9972], ["Si", 0.5301, 0.2275, 0.9987], ["Si", 0.7453, 0.0323, 0.0031], ["Si", 0.4929, 0.763, 0.9942], ["Si", 0.805, 0.4787, 0.9948], ["O", 0.5034, 0.2974, 0.8234], ["O", 0.6422, 0.1314, 0.9795], ["Er", 0.9547, 0.4771, 0.7596], ["O", 0.2561, 0.3165, 0.8744], ["Sc", 0.3949, 0.0737, 0.7215], ["Sc", 0.02, 0.1984, 0.8383], ["O", 0.5232, 0.6072, 0.8364], ["O", 0.8325, 0.0185, 0.9597], ["O", 0.9903, 0.7152, 0.5656], ["O", 0.1571, 0.6769, 0.6447], ["Sc", 0.6332, 0.1343, 0.6367], ["Sc", 0.8501, 0.4513, 0.881], ["O", 0.0605, 0.9734, 0.6334], ["Sc", 0.5412, 0.985, 0.8338], ["Sc", 0.6038, 0.7284, 0.8872], ["O", 0.5903, 0.3037, 0.664], ["Sc", 0.1989, 0.8599, 0.6585], ["Sc", 0.0138, 0.9887, 0.9337], ["O", 0.0718, 0.1958, 0.688], ["Sc", 0.1306, 0.974, 0.7858], ["O", 0.7459, 0.3031, 0.8889], ["Sc", 0.4093, 0.3319, 0.6504], ["Sc", 0.9844, 0.6431, 0.6297], ["O", 0.8088, 0.6453, 0.7603], ["Sc", 0.2693, 0.9509, 0.8781], ["Sc", 0.327, 0.2074, 0.8269], ["O", 0.9552, 0.6418, 0.6958], ["O", 0.6699, 0.5423, 0.6791], ["O", 0.4701, 0.4203, 0.5888], ["Sc", 0.0356, 0.3628, 0.6595], ["Sc", 0.1144, 0.6233, 0.5305], ["O", 0.2378, 0.8506, 0.82], ["O", 0.6606, 0.2065, 0.5761], ["O", 0.1195, 0.4432, 0.711], ["O", 0.4927, 0.0004, 0.772], ["O", 0.6853, 0.2233, 0.4909], ["O", 0.7974, 0.4276, 0.8131], ["Sc", 0.4912, 0.6175, 0.7105], ["Er", 0.2647, 0.2358, 0.9376], ["O", 0.009, 0.3596, 0.8729], ["O", 0.4914, 0.4382, 0.4951], ["O", 0.6909, 0.8873, 0.8018], ["Er", 0.898, 0.1693, 0.7303], ["O", 0.2357, 0.5299, 0.5622], ["Sc", 0.6502, 0.9323, 0.739], ["O", 0.5712, 0.9829, 0.5934], ["O", 0.4604, 0.8368, 0.8645], ["O", 0.8705, 0.3649, 0.7041], ["O", 0.0616, 0.1793, 0.9639], ["O", 0.2356, 0.0212, 0.947], ["O", 0.248, 0.6111, 0.8549], ["O", 0.7492, 0.6151, 0.8686], ["O", 0.8072, 0.548, 0.9473], ["O", 0.195, 0.7216, 0.4881], ["O", 0.6199, 0.6255, 0.466], ["Sc", 0.6166, 0.5142, 0.616], ["Sc", 0.3704, 0.7138, 0.823], ["Er", 0.6948, 0.0533, 0.5348], ["O", 0.7467, 0.8037, 0.5036], ["Sc", 0.1891, 0.2805, 0.7392], ["O", 0.1932, 0.1, 0.5715], ["Sc", 0.2088, 0.1402, 0.6405], ["O", 0.9517, 0.2286, 0.5631], ["Er", 0.2033, 0.628, 0.7192], ["O", 0.8921, 0.3565, 0.9846], ["O", 0.4489, 0.2689, 0.9575], ["O", 0.3699, 0.6206, 0.7639], ["O", 0.1982, 0.3266, 0.6268], ["O", 0.9533, 0.0641, 0.7915], ["O", 0.3622, 0.8804, 0.4664], ["Sc", 0.9618, 0.7703, 0.7505], ["O", 0.0061, 0.4932, 0.5044], ["O", 0.7154, 0.2244, 0.7577], ["Sc", 0.5975, 0.3463, 0.5384], ["O", 0.845, 0.969, 0.5801], ["O", 0.2496, 0.1072, 0.7666], ["O", 0.1218, 0.8504, 0.727], ["O", 0.0269, 0.2901, 0.7781], ["Er", 0.34, 0.6288, 0.6127], ["O", 0.956, 0.8062, 0.9642], ["Sc", 0.6798, 0.2681, 0.822], ["O", 0.5092, 0.028, 0.5023], ["Sc", 0.8707, 0.708, 0.914], ["O", 0.7641, 0.8443, 0.8899], ["O", 0.5559, 0.712, 0.9498], ["O", 0.357, 0.7448, 0.6841], ["Sc", 0.8823, 0.9472, 0.649], ["O", 0.0014, 0.6059, 0.8836], ["O", 0.2877, 0.2702, 0.495], ["Er", 0.4964, 0.8607, 0.6467], ["O", 0.1231, 0.1237, 0.4629], ["O", 0.8332, 0.8801, 0.7131], ["O", 0.292, 0.3586, 0.7849], ["O", 0.5578, 0.0243, 0.6875], ["O", 0.3092, 0.9994, 0.6701], ["O", 0.3286, 0.8431, 0.6], ["Sc", 0.6847, 0.372, 0.7145], ["O", 0.9598, 0.9901, 0.5015], ["Sc", 0.0155, 0.0627, 0.5616], ["Sc", 0.4367, 0.4571, 0.7992], ["Sc", 0.0955, 0.7276, 0.844], ["O", 0.8236, 0.7575, 0.6298], ["O", 0.9216, 0.0796, 0.8836], ["O", 0.3925, 0.1831, 0.6059], ["Sc", 0.8363, 0.9486, 0.8356], ["O", 0.0755, 0.6328, 0.7792], ["O", 0.2222, 0.4433, 0.95], ["O", 0.1659, 0.0875, 0.8472], ["O", 0.5807, 0.4835, 0.7575], ["Sc", 0.8981, 0.3939, 0.5536], ["O", 0.5396, 0.6753, 0.6154], ["O", 0.6012, 0.7747, 0.7089], ["O", 0.1197, 0.6307, 0.9868], ["O", 0.8585, 0.3662, 0.4671], ["O", 0.4028, 0.0779, 0.8667], ["O", 0.3331, 0.2328, 0.6975], ["Sc", 0.1556, 0.4726, 0.8857], ["O", 0.9742, 0.8386, 0.8121], ["O", 0.0985, 0.868, 0.8941], ["O", 0.3865, 0.8669, 0.9818], ["O", 0.9623, 0.47, 0.6095], ["O", 0.3872, 0.5069, 0.6725], ["O", 0.7233, 0.4608, 0.5631], ["Er", 0.3787, 0.0123, 0.5629], ["Sc", 0.7687, 0.6934, 0.6935], ["Sc", 0.8316, 0.7948, 0.5623], ["O", 0.8014, 0.1022, 0.6653], ["Sc", 0.6956, 0.5812, 0.8052], ["O", 0.6885, 0.091, 0.8513], ["Sc", 0.7571, 0.1355, 0.9104], ["Er", 0.2841, 0.3333, 0.5607]]}, "structure_after_r2scan": {"lattice_angstrom": [[10.88, 0.0, 0.0], [0.0, 10.88, 0.0], [0.0, 0.0, 30.259]], "sites_fractional": [["Si", 0.0145, 0.0193, 0.453], ["Si", 0.2246, 0.2267, 0.451], ["Si", 0.9655, 0.4676, 0.4513], ["Si", 0.2638, 0.7758, 0.4437], ["Si", 0.4663, 0.9813, 0.4527], ["Si", 0.7549, 0.2673, 0.4468], ["Si", 0.5188, 0.5136, 0.4508], ["Si", 0.7136, 0.7339, 0.4541], ["Si", 0.1184, 0.3723, 0.4071], ["Si", 0.3707, 0.1269, 0.4061], ["Si", 0.118, 0.8821, 0.4035], ["Si", 0.374, 0.6225, 0.4063], ["Si", 0.6223, 0.3801, 0.4021], ["Si", 0.8702, 0.1218, 0.4069], ["Si", 0.616, 0.8768, 0.4077], ["Si", 0.8687, 0.6285, 0.4105], ["Si", 0.9964, 0.247, 0.3603], ["Si", 0.2492, 0.002, 0.359], ["Si", 0.9963, 0.7477, 0.3614], ["Si", 0.2466, 0.4982, 0.3613], ["Si", 0.498, 0.2486, 0.36], ["Si", 0.7464, 0.9973, 0.3613], ["Si", 0.4981, 0.7481, 0.3602], ["Si", 0.7527, 0.5038, 0.3597], ["Si", 0.125, 0.125, 0.3146], ["Si", 0.375, 0.375, 0.3146], ["Si", 0.125, 0.625, 0.3146], ["Si", 0.375, 0.875, 0.3146], ["Si", 0.625, 0.125, 0.3146], ["Si", 0.875, 0.375, 0.3146], ["Si", 0.625, 0.625, 0.3146], ["Si", 0.875, 0.875, 0.3146], ["Si", 0.0, 0.0, 0.2697], ["Si", 0.25, 0.25, 0.2697], ["Si", 0.0, 0.5, 0.2697], ["Si", 0.25, 0.75, 0.2697], ["Si", 0.5, 0.0, 0.2697], ["Si", 0.75, 0.25, 0.2697], ["Si", 0.5, 0.5, 0.2697], ["Si", 0.75, 0.75, 0.2697], ["Si", 0.125, 0.375, 0.2247], ["Si", 0.375, 0.125, 0.2247], ["Si", 0.125, 0.875, 0.2247], ["Si", 0.375, 0.625, 0.2247], ["Si", 0.625, 0.375, 0.2247], ["Si", 0.875, 0.125, 0.2247], ["Si", 0.625, 0.875, 0.2247], ["Si", 0.875, 0.625, 0.2247], ["Si", 0.0, 0.25, 0.1798], ["Si", 0.25, 0.0, 0.1798], ["Si", 0.0, 0.75, 0.1798], ["Si", 0.25, 0.5, 0.1798], ["Si", 0.5, 0.25, 0.1798], ["Si", 0.75, 0.0, 0.1798], ["Si", 0.5, 0.75, 0.1798], ["Si", 0.75, 0.5, 0.1798], ["Si", 0.125, 0.125, 0.1348], ["Si", 0.375, 0.375, 0.1348], ["Si", 0.125, 0.625, 0.1348], ["Si", 0.375, 0.875, 0.1348], ["Si", 0.625, 0.125, 0.1348], ["Si", 0.875, 0.375, 0.1348], ["Si", 0.625, 0.625, 0.1348], ["Si", 0.875, 0.875, 0.1348], ["Si", 0.0039, 0.9979, 0.09], ["Si", 0.2555, 0.2457, 0.0885], ["Si", 0.0024, 0.4971, 0.0917], ["Si", 0.2558, 0.7461, 0.088], ["Si", 0.5049, 0.9938, 0.0892], ["Si", 0.7463, 0.2575, 0.0903], ["Si", 0.5022, 0.4987, 0.0856], ["Si", 0.7506, 0.7489, 0.0881], ["Si", 0.1258, 0.3731, 0.0463], ["Si", 0.3842, 0.1184, 0.043], ["Si", 0.1354, 0.8798, 0.0437], ["Si", 0.3756, 0.6206, 0.0379], ["Si", 0.635, 0.3805, 0.0378], ["Si", 0.8768, 0.131, 0.0504], ["Si", 0.6298, 0.8744, 0.0403], ["Si", 0.8823, 0.6214, 0.0461], ["Si", 0.99, 0.2563, 0.0027], ["Si", 0.2828, 0.9733, 0.9948], ["Si", 0.0215, 0.7365, 0.0043], ["Si", 0.2116, 0.5181, 0.9973], ["Si", 0.5261, 0.227, 0.9981], ["Si", 0.7425, 0.0334, 0.0027], ["Si", 0.4888, 0.7652, 0.9942], ["Si", 0.8017, 0.4779, 0.9947], ["O", 0.4979, 0.3002, 0.8214], ["O", 0.639, 0.1316, 0.9786], ["Er", 0.948, 0.4801, 0.7577], ["O", 0.2507, 0.3161, 0.8757], ["Sc", 0.3878, 0.0814, 0.7203], ["Sc", 0.0098, 0.1994, 0.8371], ["O", 0.5142, 0.6078, 0.8348], ["O", 0.8283, 0.018, 0.9588], ["O", 0.9938, 0.7248, 0.5645], ["O", 0.1508, 0.6837, 0.6453], ["Sc", 0.6254, 0.138, 0.6382], ["Sc", 0.8439, 0.454, 0.8797], ["O", 0.042, 0.9664, 0.6334], ["Sc", 0.5344, 0.9851, 0.8321], ["Sc", 0.5945, 0.7278, 0.8863], ["O", 0.5764, 0.2959, 0.669], ["Sc", 0.1871, 0.8679, 0.6589], ["Sc", 0.0086, 0.9897, 0.9337], ["O", 0.0642, 0.2041, 0.6852], ["Sc", 0.1213, 0.9768, 0.7847], ["O", 0.7448, 0.3015, 0.8866], ["Sc", 0.4062, 0.3423, 0.6497], ["Sc", 0.9792, 0.6499, 0.6275], ["O", 0.8007, 0.6422, 0.7575], ["Sc", 0.2621, 0.9541, 0.8771], ["Sc", 0.3188, 0.2107, 0.8267], ["O", 0.9473, 0.645, 0.6937], ["O", 0.6574, 0.5436, 0.675], ["O", 0.4748, 0.4299, 0.5888], ["Sc", 0.0317, 0.3718, 0.6576], ["Sc", 0.1132, 0.6283, 0.5291], ["O", 0.2293, 0.8522, 0.8191], ["O", 0.6512, 0.2122, 0.5775], ["O", 0.1132, 0.45, 0.7103], ["O", 0.4868, 0.0049, 0.7705], ["O", 0.6867, 0.2222, 0.4923], ["O", 0.7909, 0.4308, 0.8115], ["Sc", 0.4806, 0.6223, 0.7093], ["Er", 0.2593, 0.2396, 0.939], ["O", 0.0037, 0.3636, 0.8702], ["O", 0.4844, 0.4366, 0.4947], ["O", 0.6839, 0.8861, 0.8], ["Er", 0.8924, 0.178, 0.7286], ["O", 0.2389, 0.5424, 0.5618], ["Sc", 0.6431, 0.9328, 0.7371], ["O", 0.5578, 0.9912, 0.5943], ["O", 0.4534, 0.837, 0.8628], ["O", 0.8645, 0.3714, 0.7026], ["O", 0.0578, 0.1815, 0.9626], ["O", 0.2331, 0.0249, 0.946], ["O", 0.2383, 0.611, 0.8535], ["O", 0.7408, 0.616, 0.8674], ["O", 0.7997, 0.546, 0.9464], ["O", 0.1908, 0.7206, 0.485], ["O", 0.6169, 0.6223, 0.4653], ["Sc", 0.6165, 0.5388, 0.6104], ["Sc", 0.3604, 0.7148, 0.822], ["Er", 0.6791, 0.0582, 0.5377], ["O", 0.7456, 0.7989, 0.5016], ["Sc", 0.1803, 0.285, 0.7384], ["O", 0.1845, 0.0904, 0.5746], ["Sc", 0.206, 0.153, 0.6389], ["O", 0.9457, 0.2291, 0.5621], ["Er", 0.194, 0.635, 0.7183], ["O", 0.8897, 0.3571, 0.983], ["O", 0.4441, 0.267, 0.9566], ["O", 0.3587, 0.6227, 0.7626], ["O", 0.1928, 0.3369, 0.623], ["O", 0.9442, 0.0682, 0.7891], ["O", 0.3612, 0.877, 0.4647], ["Sc", 0.9519, 0.7717, 0.749], ["O", 0.0078, 0.4957, 0.5033], ["O", 0.7139, 0.23, 0.7568], ["Sc", 0.5979, 0.3504, 0.5381], ["O", 0.8314, 0.9741, 0.5788], ["O", 0.2407, 0.1104, 0.7643], ["O", 0.1131, 0.852, 0.7263], ["O", 0.0171, 0.2937, 0.7758], ["Er", 0.3305, 0.6429, 0.6135], ["O", 0.9535, 0.8051, 0.9629], ["Sc", 0.6745, 0.2684, 0.8211], ["O", 0.5009, 0.0275, 0.5032], ["Sc", 0.8603, 0.7073, 0.9149], ["O", 0.7558, 0.8443, 0.8887], ["O", 0.5517, 0.7146, 0.9493], ["O", 0.3483, 0.752, 0.6842], ["Sc", 0.8665, 0.9472, 0.6475], ["O", 0.9923, 0.6086, 0.8832], ["O", 0.278, 0.27, 0.4977], ["Er", 0.4821, 0.8679, 0.6469], ["O", 0.1216, 0.1216, 0.4632], ["O", 0.8222, 0.876, 0.7108], ["O", 0.2833, 0.3603, 0.7848], ["O", 0.5499, 0.0249, 0.6869], ["O", 0.3032, 0.0062, 0.6685], ["O", 0.3203, 0.8497, 0.6001], ["Sc", 0.6781, 0.3772, 0.7139], ["O", 0.966, 0.9793, 0.5019], ["Sc", 0.0084, 0.0615, 0.5617], ["Sc", 0.4294, 0.4598, 0.7981], ["Sc", 0.0862, 0.7294, 0.8432], ["O", 0.8125, 0.7539, 0.6258], ["O", 0.9151, 0.0795, 0.8822], ["O", 0.3839, 0.1956, 0.6033], ["Sc", 0.8279, 0.9481, 0.8352], ["O", 0.0655, 0.6355, 0.7775], ["O", 0.2184, 0.4425, 0.9501], ["O", 0.1576, 0.0908, 0.8449], ["O", 0.572, 0.4887, 0.7557], ["Sc", 0.898, 0.3954, 0.5513], ["O", 0.5277, 0.6909, 0.6138], ["O", 0.5925, 0.7765, 0.7066], ["O", 0.1175, 0.6317, 0.985], ["O", 0.8582, 0.3668, 0.467], ["O", 0.3962, 0.078, 0.8638], ["O", 0.3222, 0.2394, 0.6949], ["Sc", 0.1498, 0.4726, 0.8857], ["O", 0.967, 0.8419, 0.8106], ["O", 0.0921, 0.8722, 0.8927], ["O", 0.383, 0.8684, 0.9802], ["O", 0.9603, 0.477, 0.6069], ["O", 0.3742, 0.516, 0.6709], ["O", 0.7238, 0.4669, 0.5598], ["Er", 0.3701, 0.0193, 0.5638], ["Sc", 0.7607, 0.6928, 0.6912], ["Sc", 0.8349, 0.8011, 0.5582], ["O", 0.7928, 0.1043, 0.6666], ["Sc", 0.6883, 0.5831, 0.804], ["O", 0.6819, 0.0912, 0.8502], ["Sc", 0.7517, 0.1353, 0.9098], ["Er", 0.2924, 0.3521, 0.5596]]}, "definitions": "The barrier for holes is the channel's valence edge less the insulator's, and that for electrons is the insulator's conduction edge less the channel's. By our own rule, the glass's valence edge passes over one filled level for every 20 anions, which in oxides usually puts it 0.2 to 0.7 eV under the highest, and with nitrogen can put it further. Its conduction edge passes over up to as many empty levels that are spread over fewer than ten atoms.", "run_times": ["r²SCAN and HSE06 on the channel's crystal in our DFT code (8 atoms): 26 s on 16 vCPUs (Intel Xeon).", "melt, quench and vibrations of the glass with PET-MAD, 6 runs (100 atoms): 1,855 to 2,934 s each on 4 vCPUs (AMD EPYC).", "r²SCAN relaxation of the glass in our DFT code, 6 runs (100 atoms): 151 to 517 s each on 16 vCPUs (AMD EPYC, Intel Xeon).", "levels of the glass in our DFT code, once with HSE06 and twice with dielectric-dependent PBE0, 6 runs (100 atoms): 275 to 512 s each on 16 vCPUs (AMD EPYC, Intel Xeon).", "melt and quench of the insulator on the channel with PET-MAD, 10 runs (219 atoms): 713 to 1,562 s each on 16 vCPUs (AMD EPYC, Intel Xeon).", "r²SCAN relaxation of the stack in our DFT code, 10 runs (219 atoms): 120 to 293 s each on 16 vCPUs (AMD EPYC, Intel Xeon)."]}